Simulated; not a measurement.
{"formula": "Sn4P3", "space_group": "R-3m", "property": "Mössbauer parameters", "of": {"nucleus": "119Sn"}, "method": {"name": "r²SCAN", "program": "dft", "known_error": "In our tests its isomer shifts missed 27 measured ones by 0.12 mm/s on average, and its splittings were typically a quarter off, and too large for tin(II)."}, "notes": ["The parameters are for atoms at rest. Velocities are for the γ ray of 23.87 keV. The splitting has the sign of eQVzz, for the excited level's tabulated quadrupole moment Q of −132 mb (Stone, IAEA, INDC(NDS)-0833, 2021). A site's number counts its element's sites in the structure's order.", "The isomer shift is against CaSnO₃ or SnO₂, from the density at the nucleus by a straight line that is fitted to the measured shifts of 27 sites. How well it ranks similar crystals hasn't been tested.", "Spin–orbit coupling is left out, which can move the gradients at and beside Sn. In our tests it moved some heavy elements' by next to nothing, and Bi's in Bi₂Se₃ by over half.", "The remaining notes are on the crystal's structure and ground state.", "r²SCAN puts grey tin, the reference for Sn, about 0.1 eV per atom too far below white tin, the metal (against the real difference in Mehl et al., arXiv:2010.07168). So a metal's formation energy can be about 0.1 eV too high for each Sn atom, as our fit to measured intermetallics also finds, with a wide scatter. That changes its energy above the hull only where elemental Sn is a competing phase."], "caution": "Some of these results are doubtful; see the notes after them.", "structure": {"cell": {"a": 3.987, "c": 35.571}, "sites": [["Sn", "6c", 0, 0, 0.1334], ["Sn", "6c", 0, 0, 0.2898], ["P", "3a", 0, 0, 0], ["P", "6c", 0, 0, 0.4289]], "relaxed_in": "r²SCAN", "starting_structure": "a calculated one from the Materials Project"}, "values": {"sites": {"Sn1": {"isomer_shift_mm_per_s": 2.49, "quadrupole_splitting_mm_per_s": 0.47, "Vzz_1e21_V_per_m2": -5.65, "asymmetry": 0, "Vzz_axis": "along c"}, "Sn2": {"isomer_shift_mm_per_s": 2.99, "quadrupole_splitting_mm_per_s": null}}, "mean_isomer_shift_mm_per_s": 2.74}, "ground_state": {"method": "r²SCAN", "program": "dft", "energy_above_hull_meV_per_atom": 35, "magnetic_order": "none"}, "notes_on_the_results": {"notes": ["At Sn2 the calculation gives a quadrupole splitting of 0.00 mm/s, from Vzz = −0.056 along c and η = 0 (a coarser mesh of k-points changes it by 0.01 mm/s), with Vzz in 10²¹ V/m². The mesh changes the quadrupole splitting by more than its size, so it isn't given as a value.", "By Löwdin's projections, Sn1's valence shell holds 1.55 s and 2.22 p electrons, of which the p orbital along the axis of Vzz holds 0.81 electrons, and the two across it 0.70 each on average; Sn2's valence shell holds 1.69 s and 1.95 p electrons, of which the p orbital along the axis of Vzz holds 0.65 electrons, and the two across it 0.65 each on average. These counts move charge from anions to cations, so they compare only between sites with like neighbours, and to about 0.03 electron. In our tests an imbalance of under 0.2 electron followed the gradient poorly. In a few test crystals an s electron was worth about +3.6 mm/s of shift, and a p electron −0.4."]}, "run_times": {"this_property": ["r²SCAN single point with electric field gradients (7 atoms, 2,646 k-points): 8 s on 16 vCPUs (AMD EPYC).", "r²SCAN single point with electric field gradients (7 atoms, 1,250 k-points): 18 s on 4 vCPUs (AMD EPYC).", "r²SCAN single point (7 atoms, 675 k-points): 13 s on 4 vCPUs (AMD EPYC).", "Together these used 4.2 vCPU-minutes."]}}